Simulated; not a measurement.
{"formula": "Cd2ZnS3", "space_group": "Imm2", "property": "electronic permittivity and Born charges", "method": {"name": "HSE06 perturbation theory, with the ions held, on the structure from r²SCAN", "program": "dft", "known_error": "In our tests of HSE06 on 19 crystals without moments, the electronic permittivity was typically 2% from the measured one, and at worst 35% too low."}, "notes": ["The indices and the reflectance, at normal incidence, hold well below the gap and above the vibrations, and the polarisability is by Clausius and Mossotti's relation. A single permittivity is a mean over directions, and the single index and the reflectance follow from the mean electronic permittivity. The principal indices are listed lowest first, and the birefringence is their spread.", "Tensors have x along a and y in the plane of a and b, and a Born tensor is that of the atom at its site's listed position, with a row for each direction of the field. An element's sites are numbered in the structure's order.", "The structure's stability wasn't tested in HSE06.", "The remaining notes are on the crystal's structure and ground state.", "The gap in r²SCAN is typically 20 to 30% too narrow, by our tests."], "structure": {"cell": {"a": 4.013, "b": 12.119, "c": 5.743}, "sites": [["Cd", "4d", 0, 0.3368, 0], ["Zn", "2a", 0, 0, 0.0013], ["S", "2b", 0, 0.5, 0.7219], ["S", "4d", 0, 0.1578, 0.7689]], "relaxed_in": "r²SCAN", "starting_structure": "a calculated one from the Alexandria database"}, "values": {"electronic_permittivity": 5.17, "refractive_index": 2.27, "principal_refractive_indices": [2.265, 2.278, 2.281], "birefringence": 0.015, "reflectance_below_the_gap": 0.151, "electronic_polarisability_Å3_per_formula_unit": 19.4, "electronic_permittivity_tensor": [[5.13, 0, 0], [0, 5.19, 0], [0, 0, 5.2]], "born_charges_e": [{"site": "Cd", "mean": 2.17, "tensor": [[2.11, 0, 0], [0, 2.18, -0.03], [0, 0.05, 2.22]]}, {"site": "Zn", "mean": 2.08, "tensor": [[2.16, 0, 0], [0, 2.08, 0], [0, 0, 1.98]]}, {"site": "S1", "mean": -2.14, "tensor": [[-2.26, 0, 0], [0, -2.02, 0], [0, 0, -2.13]]}, {"site": "S2", "mean": -2.14, "tensor": [[-2.06, 0, 0], [0, -2.21, 0.07], [0, 0.07, -2.15]]}]}, "ground_state": {"method": "r²SCAN", "program": "dft", "energy_above_hull_meV_per_atom": 12, "magnetic_order": "none"}, "run_times": {"this_property": ["HSE06 single point (6 atoms, 36 k-points): 15 s on 16 vCPUs (Intel Xeon).", "HSE06 DFPT permittivity and Born charges with their ground state (6 atoms, 36 k-points, 192-point k-mesh for the field's response in a reduced basis, 600-point k-mesh for the sum of the electric susceptibility, 18-point k-mesh for the exact exchange in that response): 7.9 min on 32 vCPUs (AMD EPYC).", "Together these used 4.3 vCPU-hours."]}}